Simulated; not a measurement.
{"formula": "MoNi5", "space_group": "P-62m", "property": "magnetic moments under pressure", "method": {"name": "r²SCAN, from cells of slightly less and more volume with the shape and atoms relaxed, at 0 K", "program": "dft", "known_error": "In our tests of r²SCAN on three strongly magnetic metals, the net moment's fall with pressure was within 12% of the measured one in two of them, but three times too small in YFe₂, and in 29 crystals whose d ln m/d ln V was 1 or more, another meta-GGA found no magnetic order in half, and typically differed by a factor of two in the rest."}, "caution": "The crystal's structure or ground state is in some doubt; see the notes after the results.", "structure": {"cell": {"a": 4.36, "c": 4.076}, "sites": [["Mo", "1a", 0, 0, 0], ["Ni", "2c", "1/3", "2/3", 0], ["Ni", "3g", 0.3435, 0, 0.5]], "relaxed_in": "r²SCAN", "starting_structure": "a calculated one from the Alexandria database"}, "values": {"log_moment_slope_with_log_volume": 10.9, "hydrostatic_bulk_modulus_GPa": 242}, "ground_state": {"method": "r²SCAN", "program": "dft", "energy_above_hull_meV_per_atom": 44, "magnetic_order": "ferromagnetic", "kind_of_order_is_decided_in_this_method": false}, "notes_on_the_results": {"notes": ["With 2% less and more volume (steps of 0.02 in ln V), and the shape and atoms relaxed, in the same magnetic order, the pressure changes by +5.07 and −4.59 GPa, which is a bulk modulus of 242 GPa. Each 1% of volume changes a by 0.31% and c by 0.39%.", "The integral of the spin density's size, which is 0.14 μB per atom, changes by −21.14% when squeezed and by +22.50% when stretched, so d ln m/d ln V is 10.91. The net moment changes by −0.150 and +0.160 μB per formula unit.", "The remaining notes are on the crystal's structure and ground state.", "The magnetic order is undecided, since the lowest states are too close to rank with confidence. DFT often gives a metal weak moments that the real one lacks, so this one's may not be real."]}, "run_times": {"this_property": ["r²SCAN relaxation in a fixed cell, 7 runs (6 atoms, 12×12×12 k-mesh, spin-polarised): from 13 s (1 step) to 27 s (3 steps) on 16 vCPUs (AMD EPYC), summing to 2.1 min."]}}